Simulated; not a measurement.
{"formula": "Co4GeN", "space_group": "C2/c", "property": "orbital make-up of the electronic states", "method": {"name": "r²SCAN, with Löwdin's projections of the states", "program": "our DFT code", "known_error": "In our tests on 61 crystals, our DFT code and VASP agreed within 0.05 eV on a centre and 1 point on a share nine times in ten, but another choice of orbitals often changes a share by 10 to 60% of itself, and typically moves a centre by 0.1 eV, or by 0.3 for an early metal's d and 0.7 for a metal's p."}, "notes": ["Our DFT code projects the states on free atoms' orbitals, made orthogonal by Löwdin's method, and our own script averages over energy, so counts and shares are approximate.", "A shell's centre is the mean energy of the middle 80% of its filled states, over all its element's atoms, and its marks are the means around their 10% and 90% points. Its count includes its share of the bonds, so a formally empty shell has one too.", "What a shell has below the lowest energy that is counted, as in the 2s bands of N, O and F, is left out, so its count can be short.", "Energies are from the Fermi level, and states are counted down to −12 eV, or −17 for Ge 4s. A shell may have gaps between its marks, so its centre is a mean and needn't be a level. Weight in a distant band can pull a mark far out, and the centre too.", "Densities of states are of both spins, and are converged to about 5%, except beside narrow peaks and in dips. Those at the Fermi level are averaged over about 0.1 eV, so beside a steep edge they take in its tail.", "The rest of the states lies in shells that aren't named, such as most elements' outer s, or in no orbital, as between the atoms. Most metals' empty p shells aren't projected on, so their neighbours' counts and shares take in part of that weight.", "The remaining notes are on the crystal's structure and ground state.", "r²SCAN can give a metal moments that are too large, or that the real one lacks, and can choose the wrong order.", "r²SCAN puts the magnetic metals Cr, Fe and Co too low in energy beside many of their compounds, so this crystal's energy above the hull may be too high."], "values": {"filled_shells": {"Co 3d": {"electrons_per_atom": 7.8, "centre_eV": -2.3, "lower_mark_eV": -5.0, "upper_mark_eV": -0.7}, "Ge 4s": {"electrons_per_atom": 1.4, "centre_eV": -10.1, "lower_mark_eV": -12.1, "upper_mark_eV": -4.8}, "Ge 4p": {"electrons_per_atom": 3.1, "centre_eV": -4.81, "lower_mark_eV": -8.0, "upper_mark_eV": -1.8}, "N 2p": {"electrons_per_atom": 4.2, "centre_eV": -7.43, "lower_mark_eV": -8.5, "upper_mark_eV": -3.9}}, "states_at_the_fermi_level_per_eV_per_atom": 0.49, "mean_states_per_eV_per_atom_in_ranges_from_the_fermi_level": {"−1.5 to 0 eV": 1.2, "−0.3 to 0 eV": 0.58, "0 to 0.3 eV": 0.69, "0 to 1.5 eV": 0.67}, "shares_at_the_fermi_level_percent": {"Co 3d": 89, "N 2p": 3, "Ge 4p": 3, "Ge 4s": 1, "the rest": 4}, "states_at_the_fermi_level_per_eV_per_atom_of_its_element": {"Co 3d": 0.65, "Ge 4s": 0.019, "Ge 4p": 0.088, "N 2p": 0.099}}, "structure": {"cell": {"a": 11.422, "b": 4.542, "c": 5.108, "beta": 107.6}, "sites": [["Co", "8f", 0.094, 0.0943, 0.9385], ["Co", "8f", 0.1891, 0.4364, 0.6618], ["Ge", "4e", 0, 0.3646, 0.25], ["N", "4c", 0.25, 0.25, 0]], "relaxed_in": "r²SCAN", "starting_structure": "a calculated one from the Alexandria database"}, "ground_state": {"method": "r²SCAN", "program": "our DFT code", "energy_above_hull_meV_per_atom": 173, "magnetic_order": "antiferromagnetic"}, "notes_on_the_results": {"notes": ["Within 1.5 eV of the Fermi level the density of states, per eV and atom and averaged over about 0.1 eV, is highest (1.62) at −0.80 eV. It stays above half of that from −2.68 to −0.28 eV, which reaches beyond those 1.5 eV. Within 1.5 eV of the Fermi level it is lowest (0.43) at +1.30 eV."]}, "run_times": {"this_property": ["Our DFT code, r²SCAN single point with density of states (12 atoms, 567 k-points, 3,584-point k-mesh for the density of states, spin-polarised): 3.6 min on 16 vCPUs (AMD EPYC)."]}}